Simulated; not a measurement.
{"formula": "K2PtF8", "space_group": "C2/m", "property": "effective masses", "method": {"name": "r²SCAN without spin–orbit coupling or phonons, as the bare bands' conductivity masses, averaged over each edge's carriers at 300 K", "program": "The DFT code and BoltzTraP2 26.3.1"}, "notes": ["A carrier's mass is the harmonic mean over directions.", "The distance to the next band is the least at one k-point, among the states within 0.1 eV of the edge.", "The masses are averaged over magnetic domains.", "Spin–orbit coupling on its heavy atoms can change the masses markedly.", "The moments are held in their order, which a real crystal may have lost at 300 K. Another order, even of nearly the same energy, can halve or double a heavy mass.", "Values are capped at 50 mₑ. A heavier mass is only rough, and the interpolation's noise can make it far too light.", "The remaining notes are on the crystal's structure and ground state.", "The magnetic orders were compared without spin–orbit coupling, which is strong on Pt, and can change which is lowest.", "r²SCAN can choose the wrong magnetic order, or give one to a crystal that really has none."], "caution": "Some of these results are doubtful; see the notes after them.", "values": {"electron_mass_mₑ": "over 50", "electron_masses_by_direction_mₑ": {"at 3° from the normal to the bc plane": "over 50", "along b": "over 50", "at 3° from c": "over 50"}, "electron_density_of_states_mass_mₑ": 29, "effective_density_of_conduction_states_at_300_K_per_cm3": 3.8e+21, "distance_to_the_next_conduction_band_of_its_spin_eV": 2.01, "hole_mass_mₑ": 48, "hole_masses_by_direction_mₑ": {"along c": 18, "along b": "over 50", "normal to the bc plane": "over 50"}, "hole_density_of_states_mass_mₑ": 21, "effective_density_of_valence_states_at_300_K_per_cm3": 2.5e+21, "distance_to_the_next_valence_band_of_its_spin_eV": 0.05}, "structure": {"cell": {"a": 11.014, "b": 7.98, "c": 4.914, "beta": 114.12}, "sites": [["K", "4i", 0.3316, 0, 0.695], ["Pt", "2a", 0, 0, 0], ["F", "4i", 0.1046, 0, 0.78], ["F", "4i", 0.4296, 0, 0.2948], ["F", "8j", 0.1162, 0.1653, 0.2551]], "relaxed_in": "r²SCAN", "starting_structure": "a calculated one from the Alexandria database"}, "ground_state": {"method": "r²SCAN", "program": "dft", "energy_above_hull_meV_per_atom": 37, "magnetic_order": "antiferromagnetic", "kind_of_order_is_decided_in_this_method": false}, "notes_on_the_results": {"notes": ["Electrons: 510 mₑ at 3° from the normal to the bc plane, 810 along b and 1700 at 3° from c, with a harmonic mean of 790. Their density-of-states mass, with all bands and valleys, is 28.7 mₑ. At the edge's own wavevector, the next band of its spin lies 2.02 eV higher. Among the states within 0.1 eV of the edge, that vertical distance falls to about 2.01 eV.", "Holes: 17.8 mₑ along c, 210 along b and 510 normal to the bc plane, with a harmonic mean of 47.7. Their density-of-states mass, with all bands and valleys, is 21.2 mₑ. At the edge's own wavevector, the next band of its spin lies 0.09 eV lower. Among the states within 0.1 eV of the edge, that vertical distance falls to about 0.05 eV.", "The gap of these bands, 0.26 eV, is well under HSE06's, 1.66, so their edges may be other states than the real ones, or have other shapes.", "The magnetic cell is twice as large as the crystal's primitive cell. That folds the bands, so the next band can be the same one, brought from another wavevector.", "The remaining notes are on the crystal's structure and ground state.", "Started from a learned potential's guess instead, DFT relaxes the crystal into another form, with space group C2/m and 16.43 Å³ per atom, which is 4 meV per atom lower.", "Without a U, the gap in r²SCAN of a compound with moments on an open d shell can be several times too narrow.", "By the formula's charges, its Pt has four 5d electrons, and in an octahedron spin–orbit coupling usually leaves such an ion with no moment (J = 0). So the real crystal may well have no moments on Pt, and no order of them. In our tests K₂OsBr₆ and Ba₂YIrO₆ kept their moments even with the coupling, though both are really non-magnetic (Warzanowski et al., doi:10.1103/PhysRevB.108.125120, 2023; and Hammerath et al., arXiv:1707.06027, 2017)."], "on_the_method": {"known_error": "We have no test on magnets or on bands as narrow as its electrons' and holes', whose masses depend strongly on the functional, and whose real carriers often hop as small polarons."}}, "run_times": {"this_property": ["r²SCAN single point with band energies, 4 runs (22 atoms, 288 k-points, spin-polarised): from 99 s (bands at 40 k-points) to 3.5 min (bands at 320 k-points) on 16 vCPUs (Intel Xeon), summing to 10 min.", "BoltzTraP2, band interpolation and Boltzmann transport (22 atoms, 14 bands, 82 irreducible k-points): 5 s on 4 vCPUs (AMD EPYC).", "Together these used 2.7 vCPU-hours."]}}